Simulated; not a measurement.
{"film": "amorphous In–Ga–Zn oxide (In:Ga:Zn = 1:1:4)", "defect": "one added H", "method": "Plane-wave PAW DFT in VASP 6.6.1, with the potentials In_d, Ga_d_GW, Zn, O and H, at 450 eV, in a periodic amorphous cell of about 72 metal atoms, made self-consistent at the one k-point (¼, ¼, ¼). Each run begins with a rough one in PBEsol, which in a charged cell gives a BRMIX warning, as it starts from neutral atoms. Every run is a single point at a structure that r²SCAN relaxed in our DFT code, in a cell that a learned potential had quenched. A defect's structure is a minimum from a search about one site. It needn't be the lowest there, nor its charge the stable one. The cell has one defect for about 100 O, and a uniform background cancels any charge. Its O are matched to the perfect film's by the least movement, which also names any vacant site, and a distance from the defect is from the nearest of that site and its H. r²SCAN and LAK are meta-GGAs, and HSE06 is a screened hybrid. A shift is a core electron's binding energy, as XPS sees it, less its element's mean in the perfect cell. An initial-state shift has no hole, and is that of the depth of r²SCAN's 1s level, for the metals too. A shift with the hole comes from the cost in total energy of taking an electron from one atom's O 1s, In 3d, Ga 2p or Zn 2p shell and out of the cell, while the valence electrons relax, without spin, and the atoms and the other core electrons are held. That cost less the 1s level's depth is set against its mean over eight O, or two atoms of that metal, drawn at random from the perfect cell, and the difference is added to the initial-state shift. A defect's cell is aligned with the perfect one on the levels of the half of the atoms that lie furthest from the defect. The atoms described are any hydroxyl's O, the nearest metal to any H on metal and, where electrons are trapped, the nearby metal or pair of metals whose spheres gain most s electrons in r²SCAN. Beside an H, those must also match the metals that hold the electrons in our DFT code. If that leaves no O or no metal, the most changed one is added, which is that within 4 Å whose 1s level the defect moves most, up or down. In, Ga and Zn count as bonded to O within 2.65, 2.35 and 2.5 Å, and to H within 2.45, 2.2 and 2.25, and H to O within 1.3.", "film's_making": "The film is modelled by 6 cubic, periodic and stoichiometric cells of 156 atoms, with no surface and no hydrogen of their own. A learned potential cooled each from a melt, at 10 K/ps from 1,900 to 700 K, at no pressure. 2 more of this film's cells were dropped for beginning to crystallise. r²SCAN relaxed the cells to zero pressure, though a cube keeps a shear stress of about 1 GPa, and aged them: it put a vacancy (neutral, and +2) or a proton at each O, or a hydride beside each metal atom, relaxed, undid that and relaxed again, and kept any form that was over 0.04 eV lower with no O–O or metal–metal bond. A wider search can still find lower ones. A sputtered or ALD film isn't made so, and its structure may differ.", "known_errors": "An initial-state shift can have the wrong sign beside a defect: in our first 450 or so defects, r²SCAN's hole added 0.4 to 1.0 eV at a hydroxyl, and took 0.3 to 1.0 eV from a metal with trapped electrons, 0.2 ± 0.1 from a hydride's metal and 0.1 ± 0.2 from an O beside a vacancy. Beside a charged defect that was alone, with no free carriers, the shifts would be roughly 0.2 eV higher for each positive charge and lower for each negative one, which can be 100% of them, and that isn't added. The few drawn atoms leave the zero of the shifts with a hole unsure by about 0.04 eV, or 8% of a shift of 0.5 eV. In five defects' cells, a cutoff of 600 eV or four k-points moved r²SCAN's shifts by at most 0.01 eV, or 2% of their mean size. Between gases, such shifts were within about 5% of those of PySCF with all electrons, though each metal had only two or three gases. No larger cell was tried, and no second code has repeated a film.", "lab_check": "Against hydroxyls' measured O 1s shifts in eight crystalline hydroxides and oxyhydroxides, r²SCAN's were 14% (0.16 eV) off on average, mostly too small, which passes our bar of 25%. LAK's and HSE06's were 12% off. In amorphous InGaZnO₄, ZnGa₂O₄ and ZnAl₂O₄, seven separations of O 1s from a metal's line, less the same in that metal's own oxide, were 92% (0.23 eV) off in r²SCAN, which misses that bar, though the sources themselves scatter by 0.1 to 0.3 eV. The shifts of metal–metal bonds in GaSe and InSe had the right sign and were 33% too small, but are too few for a test. No shift at a vacancy or a hydride was checked.", "series": "XPS shifts: added H atoms in amorphous In–Ga–Zn oxide (In:Ga:Zn = 1:1:4)", "cell": {"name": "cell 2, site 119", "atoms_with_no_defect": "In12 Ga12 Zn48 O84", "side_Å": 12.43, "film's_density_g/cm³": 5.7}, "charge": "+1", "hydrogen_is": "a hydroxyl", "atoms_within_4_Å_of_the_defect_or_described_below,_by_their_numbers_in_this_cell,_xyz_in_Å": "H 156: 0.00 0.00 0.00; O 119: 0.88 0.23 -0.35; O 114: -1.89 -0.08 0.84; Zn 51: -2.20 -0.47 -0.99; Zn 69: 2.03 -1.04 0.98; In 2: 0.92 2.41 -0.11; O 79: 0.72 -0.56 2.53; In 0: 1.20 -0.95 -2.26; Zn 45: -1.09 -1.28 2.15; O 94: 1.40 -2.42 -0.44; O 126: -1.01 -1.06 -2.44; O 154: -1.09 2.72 0.52; Ga 18: -2.21 1.61 1.45; O 137: 0.23 2.33 -2.21; O 152: -1.27 -2.99 1.29; O 155: -2.81 1.22 -1.74; Zn 61: 0.34 1.23 3.29; O 140: 1.55 2.29 2.27; Ga 13: -1.55 2.26 -2.59; O 111: 3.04 2.31 -0.24; O 113: 3.79 -0.06 0.87; Zn 43: 0.32 -3.86 0.61; O 122: -1.69 1.53 3.24", "about_this_form": ["The film doesn't go back once this defect is undone, so its changes include a lasting rearrangement."], "atoms": [{"line": "O 1s of atom 119", "is": "a hydroxyl's O", "neighbours_(and_how_many_O_each_metal_has)": "Zn at 2.16 Å (5 O), In at 2.20 Å (6 O), In at 2.26 Å (6 O); H at 0.977 Å", "from_the_defect_Å": 0.98, "in_the_perfect_film": "Zn at 2.08 Å (4 O), Zn at 2.12 Å (5 O), In at 2.15 Å (6 O), In at 2.18 Å (6 O)", "moved_from_there_Å": 0.24, "initial-state_shift_in_r²SCAN_eV": 0.86, "of_which_the_change_from_the_perfect_film_eV": 1.13, "shift_with_the_hole_eV": {"r²SCAN": 1.44, "LAK": 1.59, "HSE06": 1.48}}, {"line": "In 3d of atom 0", "is": "the most changed metal within 4 Å", "neighbours": "O at 2.16, 2.18, 2.21, 2.26, 2.35 and 2.39 Å; nearest metal Ga at 3.12 Å", "from_the_defect_Å": 2.72, "in_the_perfect_film": "O at 2.18, 2.18, 2.18, 2.19, 2.37 and 2.38 Å; nearest metal Zn at 3.08 Å", "moved_from_there_Å": 0.07, "initial-state_shift_in_r²SCAN_eV": 0.75, "of_which_the_change_from_the_perfect_film_eV": 0.36, "shift_with_the_hole_eV": {"r²SCAN": 0.67, "LAK": 0.73, "HSE06": 0.71}}], "other_atoms_within_4_Å": {"columns": "the atom (and its neighbours), its distance from the defect in Å, its initial-state shift in r²SCAN, and the change in that from the perfect film, in eV", "rows": ["O 114 (GaZn2) 2.07 -0.13 -0.01", "Zn 51 (4 O) 2.45 0.04 -0.01", "Zn 69 (5 O) 2.48 -0.25 0.07", "In 2 (6 O) 2.58 -0.28 0.10", "O 79 (InZn3) 2.68 -0.22 -0.02", "Zn 45 (4 O) 2.73 -0.49 -0.03", "O 94 (InGaZn2) 2.83 0.15 0.22", "O 126 (InZn3) 2.84 0.31 0.34", "O 154 (In2Ga) 2.98 -0.26 0.00", "Ga 18 (4 O) 3.10 -0.22 -0.01", "O 137 (InGaZn) 3.22 0.15 0.11", "O 152 (Zn4) 3.49 -0.46 0.01", "O 155 (GaZn3) 3.52 -0.03 -0.04", "Zn 61 (4 O) 3.53 0.12 0.01", "O 140 (In2Zn2) 3.57 0.01 0.04", "Ga 13 (4 O) 3.77 -0.15 0.05", "O 111 (In3Zn) 3.82 -0.18 0.10", "O 113 (In3Zn) 3.89 -0.28 0.03", "Zn 43 (4 O, was 5 O) 3.92 0.11 0.08", "O 122 (InGaZn2) 3.96 -0.05 -0.02"]}, "initial-state_shifts_in_r²SCAN_of_the_cell's_83_O_other_than_a_hydroxyl's": {"mean_change_from_the_perfect_film_of_the_12_within_4_Å_eV": 0.06, "greatest_eV": {"here": 1.27, "at_the_same_sites_in_the_perfect_film": 1.3}, "number_over_+0.8_eV": {"here": 3, "at_the_same_sites_in_the_perfect_film": 3}}, "rough_addition_to_the_shifts_beside_the_defect_if_it_were_alone,_with_no_background_or_free_carriers,_as_a_point_charge_in_the_film's_calculated_static_permittivity_eV": 0.22, "mean_seconds_for_one_hole_on_16_vCPUs,_with_the_last_two_starting_from_r²SCAN's_orbitals": {"the start in PBEsol": 180, "r²SCAN": 301, "LAK": 297, "HSE06": 2092}, "run_times": ["r²SCAN ground state, with core levels and field gradients, in VASP, 2 runs (156 to 157 atoms): 629 to 633 s each on 16 vCPUs (AMD EPYC, Intel Xeon).", "single points with a core hole in r²SCAN, then LAK, then HSE06, in VASP, 2 runs (157 atoms): 1,985 to 3,757 s each on 16 vCPUs (AMD EPYC, Intel Xeon).", "LAK ground state, with core levels and field gradients, in VASP (157 atoms): 540 s on 16 vCPUs (AMD EPYC).", "HSE06 ground state, with core levels and field gradients, in VASP (157 atoms): 3,213 s on 16 vCPUs (AMD EPYC)."]}